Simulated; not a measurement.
{"formula": "Y2Ta2C3", "space_group": "C2/m", "property": "plasma frequency and Fermi velocity", "method": {"name": "r²SCAN", "program": "The DFT code and BoltzTraP2 26.3.1", "known_error": "In our tests on 28 metals, its plasma frequencies missed the measured ones by 13% in the median and were mostly too high, most of all in the magnets Fe and FeSn, at 1.7 and 2.6 times the measured."}, "notes": ["BoltzTraP2 interpolated the bands from 531 irreducible k-points. The sums over the Fermi surface are at 300 K, without spin–orbit coupling. The plasma frequency is Drude's, unscreened. All electrons are taken to have one mean free path λ, which isn't calculated. Correlations that make electrons heavier are left out."], "structure": {"cell": {"a": 11.732, "b": 3.465, "c": 5.722, "beta": 109.51}, "sites": [["Y", "4i", 0.3849, 0, 0.6872], ["Ta", "4i", 0.1454, 0, 0.858], ["C", "2a", 0, 0, 0], ["C", "4i", 0.2707, 0, 0.2326]], "relaxed_in": "r²SCAN", "starting_structure": "a calculated one, made by putting other elements into a structure from the Materials Project or the Crystallography Open Database and relaxing it with the learned potential PET-OMat"}, "values": {"plasma_frequency_eV": 3.35, "rms_fermi_velocity_1e5_m_per_s": 4.37, "resistivity_times_mean_free_path_1e-16_ohm_m2": 19.9, "lowest_plasma_frequency_eV": 2.67, "highest_plasma_frequency_eV": 4.08, "resistivity_times_mean_free_path_along_best_axis_1e-16_ohm_m2": 13.5, "resistivity_times_mean_free_path_along_worst_axis_1e-16_ohm_m2": 32.5}, "ground_state": {"method": "r²SCAN", "program": "dft", "energy_above_hull_meV_per_atom": 28, "magnetic_order": "none"}, "notes_on_the_results": {"notes": ["The plasma frequency is 4.08 eV along b, 3.13 at 9° from [10−1] and 2.67 at 30° from [101], with a root mean square of 3.35. On their own k-mesh, these sums have 0.35 states per eV and atom at the Fermi level.", "The resistivity times λ is 13.5 × 10⁻¹⁶ Ω m² along b, 22.0 at 9° from [10−1] and 32.5 at 30° from the normal to the ab plane, with a harmonic mean of 19.9.", "The remaining notes are on the crystal's structure and ground state.", "Another structure of this formula, one from Alexandria in space group C2/m too but with its atoms arranged differently, lies 28 meV per atom below the crystal."]}, "run_times": {"this_property": ["r²SCAN single point with band energies, 3 runs (7 atoms, 432 k-points): from 5 s (bands at 218 k-points) to 7 s (bands at 320 k-points) on 16 vCPUs (AMD EPYC), summing to 19 s.", "BoltzTraP2, band interpolation and Boltzmann transport, 2 runs (7 atoms, 3 bands): 3 s (218 irreducible k-points) and 3 s (531 irreducible k-points) on 4 vCPUs (AMD EPYC).", "Together these used 5.5 vCPU-minutes."]}}